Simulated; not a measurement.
{"material": "amorphous SiO₂/largely crystalline HfO₂ with an oxide layer of 75% Ta and 25% Ce", "family": "dipole layers between amorphous silica and largely crystalline hafnia", "design": {"dopant": "Ce", "codopant": "Ta", "share": 75}, "added_cations_1e14_per_cm2": {"Ce": 1.81, "Ta": 5.44}, "method": "Learned potentials made this structure. NEP89 quenched the two films, and PET-MAD relaxed them, and then, with every mass set to 25 u, melted the middle of the stack at 5000 K, held it at 3200 K for 4.5 ps, cooled it to 1400 K in 9 ps and then to 100 K, and relaxed it. r²SCAN at 500 eV (PAW, Γ point, dipole correction) then relaxed it for up to 12 steps, towards 0.12 eV/Å. Atoms tagged 0 stayed where the potentials put them, and those tagged 2 moved as one body. The undoped stacks' and crystalline oxides' values were calculated beforehand in the DFT code, with the same PAW files. A threshold shift is the vacuum step of a blank, which is the same stack with a layer of HfO₂, less this stack's.", "check_against_measurements": "This method missed its check: for six elements, differences between mean shifts were 0.32 V off, where 0.25 was allowed and predicting no change gives 0.44. That supports a large change's direction, and not its size. The other quantities are unchecked. No measured shift was compared for Ce.", "limits": "There is no silicon channel, gate metal or fixed charge, and the layer was put at the interface by hand. The potentials have no explicit long-range electrostatics. PET-MAD's energies favour large dipoles more than r²SCAN's do, so it probably exaggerates differences between layers. The slab's free faces can set its gap. The melt's height is fixed by an assumed volume for each oxide, which the added thickness mostly repeats.", "note": "This is one small glass. Its step scatters from glass to glass by 0.6 to 1.2 V, depending on the layer, so only the mean of many is a prediction. A state's shares are as the DFT code divides it among the atoms, and another division would give other shares.", "zero_of_the_shifts": "The blank only adds HfO₂ to HfO₂, which should shift nothing, yet its vacuum step lies 0.26 ± 0.05 V from that of the stack with no layer, for an unknown cause. So the zero of these shifts is unsure by about that much, and those from the blank were mostly more negative than the measured ones.", "threshold_shift_of_all_cells_V": {"mean": -0.377, "standard_error": 0.063, "cells": 125, "mean_from_the_stack_with_no_layer": -0.113}, "r2SCAN": {"vacuum_step_hafnia_less_silica_eV": -1.968, "slab_gap_eV": 1.56, "highest_filled_state_shares": {"O": 0.94, "Si": 0.01, "Hf": 0.01, "Ce": 0.02, "Ta": 0.03}, "lowest_empty_state_shares": {"O": 0.03, "Si": 0.0, "Hf": 0.0, "Ce": 0.97, "Ta": 0.0}, "threshold_shift_V": 0.599, "largest_force_left_eV_per_angstrom": 0.112, "dopants": {"Ce": {"effective_coordination_number": 4.03, "oxygen_bond_angstrom": 2.155, "share_of_its_oxygens_on_Si": 0.38, "share_of_its_oxygens_on_Hf": 0.25}, "Ta": {"effective_coordination_number": 4.83, "oxygen_bond_angstrom": 1.922, "share_of_its_oxygens_on_Si": 0.15, "share_of_its_oxygens_on_Hf": 0.63}}, "Si_O_Si_bridges": 43, "oxygens_on_one_Si": 10, "O_O_bonds": 0}, "structure_from_the_learned_potentials": {"cell_angstrom": [10.5, 10.5, 30.0], "elements": "O O Si O O O O Si Si O O Si O O O Si O O Si Si Si O O Si O O O Si O O Si Si O O O O O Si Si O O O Si Si O O Si O O Si O O O O O O O O O Si O Si Si O O O O Si Si O O Si Hf O O O Hf Hf O O O Hf O Hf O Hf Hf O O Hf Hf O O O O Hf O O O O Hf Hf O Hf Hf O O O O O O O O O Hf Hf Hf Hf O O O O O Hf O O Hf O O O O Hf O O O Hf Hf O O O Hf O O O O Ce O O O Ta Ce O Ta Ta Ta O O O O O O Ta O O O Ta O O O O O", "tags": "100010111010110001101101111100110011101101010001000101011110010100001000112212121111212222222122211212122112112211121222122111111112122211221221111111111111111111111111111", "positions_angstrom": [[10.161, 9.592, 10.738], [0.514, 7.755, 8.167], [7.578, 5.099, 6.205], [5.448, 2.96, 7.559], [7.729, 10.437, 10.577], [6.96, 9.418, 5.988], [6.633, 9.519, 13.825], [6.487, 5.63, 11.521], [3.447, 0.071, 9.619], [1.35, 4.02, 5.621], [0.235, 1.583, 13.968], [0.034, 3.964, 6.605], [2.689, 0.093, 11.06], [2.144, 10.013, 15.548], [3.249, 5.728, 5.851], [6.077, 6.374, 8.459], [7.47, 6.648, 5.631], [9.941, 6.17, 9.981], [9.302, 0.432, 10.359], [3.808, 7.034, 6.615], [6.222, 2.474, 12.058], [6.615, 4.026, 11.768], [5.039, 7.69, 5.786], [7.767, 0.154, 13.59], [10.096, 7.415, 12.306], [9.1, 9.843, 13.09], [5.94, 1.798, 10.595], [3.773, 6.652, 12.475], [6.71, 7.757, 7.892], [0.316, 5.029, 7.797], [6.31, 0.363, 9.905], [2.72, 9.464, 12.223], [4.504, 6.445, 7.989], [2.979, 3.756, 7.692], [0.238, 6.882, 15.13], [4.94, 9.958, 9.978], [7.953, 6.232, 11.705], [4.164, 3.02, 8.516], [9.546, 6.078, 11.558], [8.089, 0.769, 15.059], [4.05, 3.232, 5.368], [2.02, 5.888, 9.462], [5.555, 2.891, 5.953], [10.223, 9.022, 12.258], [9.461, 0.794, 8.799], [3.743, 1.508, 8.925], [9.966, 0.881, 7.27], [9.828, 1.682, 11.238], [0.534, 10.145, 6.957], [2.902, 4.169, 6.101], [2.411, 9.718, 8.696], [6.062, 6.075, 10.02], [6.595, 4.036, 5.441], [5.394, 6.388, 12.486], [0.008, 2.388, 6.993], [3.649, 10.007, 13.412], [3.252, 6.755, 14.012], [3.099, 5.398, 11.75], [3.329, 8.04, 11.726], [0.559, 6.25, 8.808], [9.084, 4.483, 6.04], [3.724, 10.108, 15.031], [1.488, 8.949, 7.611], [4.084, 3.983, 9.833], [8.576, 0.774, 6.46], [6.12, 1.372, 5.778], [6.996, 5.216, 7.74], [7.029, 0.372, 6.714], [2.675, 4.677, 10.366], [2.605, 8.134, 6.725], [6.599, 0.377, 8.338], [6.583, 7.89, 6.268], [0.502, 2.96, 12.246], [2.872, 9.261, 21.041], [6.474, 5.787, 24.624], [1.556, 0.539, 22.818], [4.234, 3.941, 20.505], [2.666, 9.286, 23.1], [8.181, 4.008, 19.165], [9.332, 4.037, 22.619], [5.474, 2.359, 20.716], [1.731, 5.816, 19.156], [5.763, 0.594, 19.013], [9.704, 4.149, 20.513], [4.032, 2.289, 24.588], [9.324, 3.685, 17.31], [0.08, 0.535, 24.205], [4.085, 0.539, 22.624], [9.281, 2.288, 24.579], [2.669, 2.288, 23.108], [7.916, 5.786, 23.096], [9.279, 5.791, 24.575], [6.476, 9.282, 24.624], [3.009, 2.266, 20.983], [1.223, 2.287, 24.632], [5.331, 0.533, 24.209], [4.083, 4.036, 22.624], [2.963, 5.76, 20.936], [9.715, 4.316, 15.5], [6.802, 4.034, 22.817], [4.548, 7.42, 20.558], [5.33, 7.533, 24.202], [8.457, 0.518, 18.964], [5.33, 4.035, 24.21], [7.918, 2.285, 23.101], [8.25, 5.92, 20.851], [3.132, 4.298, 18.821], [1.553, 4.036, 22.818], [5.537, 5.61, 20.402], [5.37, 9.342, 20.761], [9.33, 7.535, 22.612], [6.802, 0.535, 22.814], [0.282, 9.535, 20.372], [3.138, 7.594, 19.112], [6.903, 2.282, 19.235], [0.078, 4.036, 24.207], [6.919, 9.368, 19.307], [2.666, 5.788, 23.102], [1.222, 5.789, 24.626], [9.334, 0.54, 22.617], [7.133, 9.685, 17.206], [4.08, 7.534, 22.618], [6.475, 2.283, 24.628], [4.251, 0.636, 20.459], [8.1, 2.183, 20.977], [0.223, 4.488, 18.597], [9.614, 0.748, 20.602], [7.735, 2.28, 17.279], [5.628, 6.078, 17.158], [10.126, 10.059, 16.43], [4.417, 1.029, 15.267], [0.078, 7.536, 24.199], [8.224, 9.282, 20.963], [1.549, 7.537, 22.807], [4.033, 9.284, 24.574], [7.916, 9.285, 23.094], [7.122, 5.992, 18.942], [5.527, 3.751, 18.48], [6.8, 7.536, 22.807], [1.224, 9.283, 24.624], [9.606, 7.593, 20.439], [9.282, 9.287, 24.569], [4.031, 5.789, 24.579], [0.316, 5.878, 20.7], [1.224, 9.286, 12.853], [2.089, 7.493, 15.59], [4.336, 4.05, 15.549], [5.907, 7.656, 19.054], [4.324, 8.771, 15.716], [0.802, 1.033, 15.604], [6.439, 7.978, 15.294], [7.444, 6.086, 14.437], [3.664, 2.644, 14.468], [8.964, 6.103, 15.456], [8.496, 0.443, 16.848], [10.071, 4.719, 12.276], [2.228, 2.216, 15.811], [2.71, 5.936, 17.065], [8.354, 7.885, 15.93], [8.277, 5.542, 17.197], [4.954, 2.55, 13.057], [1.933, 9.105, 19.435], [0.693, 7.627, 18.793], [8.348, 7.65, 18.935], [7.322, 1.492, 12.761], [4.337, 4.797, 17.27], [1.59, 3.523, 10.677], [10.224, 1.903, 16.958], [2.293, 3.026, 13.299], [0.138, 2.376, 20.42], [2.832, 0.1, 18.854]]}, "structure_after_r2SCAN": {"cell_angstrom": [10.5, 10.5, 30.0], "elements": "O O Si O O O O Si Si O O Si O O O Si O O Si Si Si O O Si O O O Si O O Si Si O O O O O Si Si O O O Si Si O O Si O O Si O O O O O O O O O Si O Si Si O O O O Si Si O O Si Hf O O O Hf Hf O O O Hf O Hf O Hf Hf O O Hf Hf O O O O Hf O O O O Hf Hf O Hf Hf O O O O O O O O O Hf Hf Hf Hf O O O O O Hf O O Hf O O O O Hf O O O Hf Hf O O O Hf O O O O Ce O O O Ta Ce O Ta Ta Ta O O O O O O Ta O O O Ta O O O O O", "tags": "100010111010110001101101111100110011101101010001000101011110010100001000112212121111212222222122211212122112112211121222122111111112122211221221111111111111111111111111111", "positions_angstrom": [[10.18, 9.679, 10.79], [0.514, 7.755, 8.167], [7.578, 5.099, 6.205], [5.448, 2.96, 7.559], [7.74, 10.504, 10.598], [6.96, 9.418, 5.988], [6.651, 9.865, 14.028], [6.525, 5.685, 11.504], [3.452, 0.074, 9.611], [1.35, 4.02, 5.621], [0.293, 1.845, 14.006], [0.034, 3.964, 6.605], [2.692, 0.141, 11.056], [2.111, 10.386, 15.522], [3.249, 5.728, 5.851], [6.077, 6.374, 8.459], [7.47, 6.648, 5.631], [9.958, 6.218, 10.001], [9.308, 0.499, 10.37], [3.808, 7.034, 6.615], [6.265, 2.574, 12.045], [6.71, 4.085, 11.681], [5.039, 7.69, 5.786], [7.86, 0.377, 13.67], [10.074, 7.512, 12.344], [9.134, 9.969, 13.156], [5.922, 1.816, 10.638], [3.817, 6.719, 12.441], [6.71, 7.757, 7.892], [0.316, 5.029, 7.797], [6.314, 0.396, 9.911], [2.743, 9.528, 12.222], [4.504, 6.445, 7.989], [2.979, 3.756, 7.692], [0.245, 7.439, 15.083], [4.948, 9.979, 9.989], [7.975, 6.301, 11.757], [4.164, 3.02, 8.516], [9.563, 6.165, 11.573], [8.291, 1.072, 15.086], [4.05, 3.232, 5.368], [2.038, 5.919, 9.427], [5.555, 2.891, 5.953], [10.232, 9.119, 12.306], [9.461, 0.794, 8.799], [3.743, 1.508, 8.925], [9.966, 0.881, 7.27], [9.844, 1.765, 11.229], [0.534, 10.145, 6.957], [2.902, 4.169, 6.101], [2.411, 9.718, 8.696], [6.098, 6.133, 10.018], [6.595, 4.036, 5.441], [5.407, 6.389, 12.455], [0.008, 2.388, 6.993], [3.652, 10.078, 13.43], [3.303, 6.86, 13.981], [3.093, 5.492, 11.717], [3.38, 8.124, 11.716], [0.559, 6.25, 8.808], [9.084, 4.483, 6.04], [3.683, 10.413, 15.01], [1.488, 8.949, 7.611], [4.108, 4.009, 9.822], [8.576, 0.774, 6.46], [6.12, 1.372, 5.778], [6.996, 5.216, 7.74], [7.029, 0.372, 6.714], [2.707, 4.728, 10.339], [2.605, 8.134, 6.725], [6.599, 0.377, 8.338], [6.583, 7.89, 6.268], [0.525, 3.066, 12.208], [2.918, 9.84, 21.049], [6.552, 6.388, 24.652], [1.633, 1.14, 22.846], [4.27, 4.496, 20.524], [2.744, 9.887, 23.128], [8.134, 4.596, 19.165], [9.41, 4.639, 22.647], [5.54, 2.926, 20.802], [1.727, 6.376, 19.21], [5.786, 1.156, 19.076], [9.69, 4.7, 20.524], [4.11, 2.89, 24.616], [9.302, 4.276, 17.306], [0.158, 1.137, 24.233], [4.163, 1.141, 22.652], [9.358, 2.89, 24.607], [2.747, 2.89, 23.137], [7.994, 6.388, 23.124], [9.357, 6.393, 24.603], [6.554, 9.883, 24.652], [3.061, 2.843, 21.001], [1.301, 2.888, 24.66], [5.409, 1.135, 24.237], [4.16, 4.637, 22.653], [3.023, 6.365, 20.962], [9.682, 4.918, 15.506], [6.879, 4.636, 22.845], [4.565, 7.986, 20.541], [5.407, 8.135, 24.23], [8.464, 1.124, 19.032], [5.408, 4.636, 24.238], [7.996, 2.887, 23.13], [8.291, 6.506, 20.876], [3.104, 4.862, 18.878], [1.63, 4.638, 22.846], [5.573, 6.181, 20.365], [5.42, 9.89, 20.802], [9.408, 8.137, 22.641], [6.88, 1.137, 22.842], [0.336, 10.142, 20.4], [3.154, 8.172, 19.09], [6.914, 2.847, 19.281], [0.155, 4.638, 24.235], [6.956, 9.947, 19.387], [2.744, 6.39, 23.13], [1.3, 6.391, 24.654], [9.412, 1.142, 22.645], [7.155, 10.279, 17.282], [4.158, 8.136, 22.646], [6.553, 2.884, 24.656], [4.291, 1.213, 20.492], [8.187, 2.827, 21.007], [0.186, 5.081, 18.608], [9.673, 1.342, 20.636], [7.741, 2.83, 17.286], [5.609, 6.476, 17.251], [10.251, 10.633, 16.797], [4.401, 1.32, 15.197], [0.155, 8.138, 24.227], [8.291, 9.884, 21.007], [1.627, 8.139, 22.835], [4.11, 9.886, 24.602], [7.994, 9.887, 23.122], [7.174, 6.596, 18.988], [5.406, 4.126, 18.525], [6.878, 8.137, 22.835], [1.302, 9.885, 24.652], [9.672, 8.177, 20.48], [9.359, 9.889, 24.598], [4.108, 6.391, 24.608], [0.346, 6.41, 20.756], [1.259, 9.332, 12.883], [2.163, 7.821, 15.448], [4.356, 4.415, 15.575], [5.924, 8.256, 19.004], [4.261, 9.114, 15.788], [0.856, 1.468, 15.689], [6.49, 8.566, 15.711], [7.368, 6.791, 14.565], [3.725, 2.989, 14.457], [8.954, 6.707, 15.459], [8.568, 1.028, 16.93], [10.124, 4.818, 12.284], [2.299, 2.612, 15.863], [2.705, 6.402, 17.045], [8.511, 8.475, 16.077], [8.282, 6.155, 17.216], [5.025, 2.786, 13.068], [1.972, 9.698, 19.442], [0.697, 8.18, 18.904], [8.381, 8.252, 19.001], [7.395, 1.656, 12.779], [4.302, 5.213, 17.286], [1.624, 3.573, 10.654], [10.212, 2.525, 16.873], [2.349, 3.235, 13.291], [0.189, 2.964, 20.406], [2.874, 0.687, 18.862]]}, "run_times": ["melt and quench of 2 cells with the learned potential PET-MAD, 64 runs (171 atoms): 2,213 to 5,624 s each on 4 vCPUs (AMD EPYC, Intel Xeon).", "r²SCAN relaxation, 128 runs (171 atoms): 453 to 12,162 s each on 16 vCPUs (AMD EPYC, Intel Xeon).", "HSE06 single point, 4 runs (171 atoms): 829 to 1,451 s each on 16 vCPUs (Intel Xeon)."]}